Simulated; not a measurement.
{"formula": "ScCo4Al8", "space_group": "I4/mmm", "property": "plasma frequency and Fermi velocity", "method": {"name": "r²SCAN", "program": "The DFT code and BoltzTraP2 26.3.1", "known_error": "In our tests on 28 metals, its plasma frequencies missed the measured ones by 13% in the median and were mostly too high, most of all in the magnets Fe and FeSn, at 1.7 and 2.6 times the measured."}, "notes": ["BoltzTraP2 interpolated the bands from 13152 irreducible k-points. The sums over the Fermi surface are at 300 K, without spin–orbit coupling, averaged over magnetic domains. The plasma frequency is Drude's, unscreened. All electrons are taken to have one mean free path λ, which isn't calculated. Correlations that make electrons heavier are left out.", "These are the figures of the magnetic order that is given, and can change much with that order.", "The remaining notes are on the crystal's structure and ground state.", "r²SCAN puts the magnetic metals Cr, Fe and Co too low in energy beside many of their compounds, so one that has been made can seem unstable, most of all where that element is among its competing phases."], "caution": "The crystal's structure or ground state is in some doubt; see the notes after the results.", "values": {"plasma_frequency_eV": 2.87, "rms_fermi_velocity_1e5_m_per_s": 2.87, "resistivity_times_mean_free_path_1e-16_ohm_m2": 18.7, "lowest_plasma_frequency_eV": 2.67, "highest_plasma_frequency_eV": 2.97, "resistivity_times_mean_free_path_along_best_axis_1e-16_ohm_m2": 18.0, "resistivity_times_mean_free_path_along_worst_axis_1e-16_ohm_m2": 20.4}, "structure": {"cell": {"a": 8.46, "c": 4.961}, "sites": [["Sc", "2a", 0, 0, 0], ["Co", "8f", 0.25, 0.25, 0.25], ["Al", "8i", 0.3386, 0, 0], ["Al", "8j", 0.28, 0.5, 0]], "relaxed_in": "r²SCAN", "starting_structure": "a calculated one from the Alexandria database"}, "ground_state": {"method": "r²SCAN", "program": "dft", "energy_above_hull_meV_per_atom": 57, "magnetic_order": "antiferromagnetic", "kind_of_order_is_decided_in_this_method": false}, "notes_on_the_results": {"notes": ["The plasma frequency is 2.97 eV in the ab plane and 2.67 along c, with a root mean square of 2.87. On their own k-mesh, these sums have 0.52 states per eV and atom at the Fermi level.", "The resistivity times λ is 18.0 × 10⁻¹⁶ Ω m² in the ab plane and 20.4 along c, with a harmonic mean of 18.7.", "The remaining notes are on the crystal's structure and ground state.", "The magnetic order is undecided, since the lowest states are too close to rank with confidence. DFT often gives a metal weak moments that the real one lacks, so this one's may not be real."]}, "run_times": {"this_property": ["r²SCAN single point with band energies, 66 runs (26 atoms, 250 k-points, spin-polarised): from 53 s (bands at 48 k-points) to 2.1 min (bands at 320 k-points) on 16 vCPUs (AMD EPYC), summing to 1.7 h.", "BoltzTraP2, band interpolation and Boltzmann transport, 5 runs (26 atoms, 32 bands): from 6 s (48 irreducible k-points) to 38 s (1,821 irreducible k-points) on 4 vCPUs (AMD EPYC), summing to 72 s.", "BoltzTraP2, band interpolation and Boltzmann transport, 2 runs (26 atoms, 32 bands): 1.8 min (4,807 irreducible k-points) and 9.9 min (13,152 irreducible k-points) on 32 vCPUs (AMD EPYC).", "Together these used 33 vCPU-hours."]}}